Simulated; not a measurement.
{"formula": "LaCeMo2O8", "space_group": "I-4", "property": "relaxed structure and formation energy", "method": {"name": "r²SCAN+U (U = 1 eV on Ce and 2.7 eV on Mo)", "program": "dft", "known_error": "On oxides and halides of Ce and uranium in our tests, it missed measured formation enthalpies by 0.04 eV per atom on average."}, "notes": ["The hull is built from a list of measured and predicted phases of these elements, in the same method. Most of those were relaxed by a learned potential and then loosely by DFT, which in a few left the potential's cell as it was.", "The energies of the metals with a U, and of O₂, F₂ and Cl₂, each have a shift that is fitted to measured formation enthalpies.", "A label such as Mo1 counts that element's sites, in the structure's order.", "The formation energy is relative to double hcp La, Ce's fitted energy, Mo's fitted energy and O₂'s fitted energy.", "Our list of phases has no other structure of this formula, so none was compared.", "The electrons with a U may settle in several states, and this is the lowest that a search found in this cell. The moment on Ce is the spin alone, without the orbital moment, which opposes the spin and is usually larger.", "The gap in r²SCAN+U may be too narrow, but a U on Mo or W can also open a gap in a crystal that is really a metal.", "r²SCAN+U can choose the wrong magnetic order, or give one to a crystal that really has none."], "structure": {"cell": {"a": 5.392, "c": 11.606}, "sites": [["La", "2a", 0, 0, 0], ["Ce", "2c", 0, 0.5, 0.25], ["Mo", "2b", 0, 0, 0.5], ["Mo", "2d", 0, 0.5, 0.75], ["O", "8g", 0.1555, 0.2527, 0.4205], ["O", "8g", 0.1598, 0.7513, 0.8285]], "relaxed_in": "r²SCAN+U (U = 1 eV on Ce and 2.7 eV on Mo)", "before_relaxation": {"source": "a calculated one from the Alexandria database", "space_group": "I-4", "cell": {"a": 5.381, "c": 11.492}, "sites": [["La", "2a", 0, 0, 0], ["Ce", "2c", 0, 0.5, 0.25], ["Mo", "2b", 0, 0, 0.5], ["Mo", "2d", 0, 0.5, 0.75], ["O", "8g", 0.1697, 0.245, 0.4146], ["O", "8g", 0.1851, 0.7574, 0.8332]]}}, "values": {"formation_energy_eV_per_atom": -2.848, "energy_above_hull_meV_per_atom": 45, "band_gap_eV": 0.75, "gap_is_direct": false, "least_direct_gap_eV": 0.77, "density_g_per_cm3": 5.9, "volume_Å3_per_atom": 14.06, "magnetic_order": "ferromagnetic", "kind_of_order_is_decided_in_this_method": true, "net_moment_μB_per_formula_unit": 3.0, "dimensions_of_bonding": 3, "is_polar": false, "nearest_neighbours_Å": {"Mo–O": 1.85, "Ce–O": 2.45, "La–O": 2.47}, "neighbours": {"La": "8 O (4 at 2.47 and 4 at 2.55 Å) [LaO₈ triangular dodecahedron]", "Ce": "8 O (4 at 2.45 and 4 at 2.53 Å) [CeO₈ triangular dodecahedron]", "Mo1": "4 O at 1.85 Å [MoO₄ tetrahedron, angles 104 to 120°]", "Mo2": "4 O at 1.85 Å [MoO₄ tetrahedron, angles 104 to 121°]", "O1": "1 Mo at 1.85 Å, 1 La at 2.47 Å and 1 Ce at 2.53 Å", "O2": "1 Mo at 1.85 Å, 1 Ce at 2.45 Å and 1 La at 2.55 Å"}, "shortest_distances_of_other_pairs_Å": {"La–Mo": 3.81, "Ce–Mo": 3.81, "La–Ce": 3.96, "Mo–Mo": 3.96}, "lowest_mixture_of_other_formulas": [{"formula": "MoO2", "space_group": "P4_2/mnm", "share_of_atoms": 0.375, "formation_energy_eV_per_atom": -2.052, "structure_is_from": "the Materials Project"}, {"formula": "La2MoO6", "space_group": "I4_1/acd", "share_of_atoms": 0.375, "formation_energy_eV_per_atom": -3.151, "structure_is_from": "the Materials Project"}, {"formula": "CeO2", "space_group": "Fm-3m", "share_of_atoms": 0.25, "formation_energy_eV_per_atom": -3.768, "structure_is_from": "the Materials Project"}], "energy_above_that_mixture_meV_per_atom": 45}, "notes_on_the_results": {"notes": ["DFT reaches this structure both by itself and after a learned potential has taken the relaxation's first steps. No distortion of lower symmetry was looked for, except any that an order of spins or orbitals brings, so the crystal may be unstable against one.", "Through its 8 O, La shares edges with 4 Ce, and corners with 8 Mo. Through its 8 O, Ce shares edges with 4 La, and corners with 8 Mo. Through its 4 O, each Mo shares corners with 4 La and 4 Ce.", "Occupations of the f and d shells' natural orbitals, out of 1 for each spin, with U = 1 eV on Ce and 2.7 eV on Mo: Ce, majority 0.98, 0.03, 0.02 × 3, 0.01 × 2 and minority 0.02, 0.01 × 6; Mo1, majority 0.96, 0.39, 0.37, 0.35 × 2 and minority 0.37, 0.34 × 2, 0.32, 0.24; Mo2, majority 0.96, 0.39, 0.38, 0.35 × 2 and minority 0.37, 0.34 × 2, 0.32, 0.24.", "The band gap is indirect, from Γ to the zone-boundary point k = (0, 0, 1). Both edges of the gap belong to the majority spin. The least direct gap within one spin lies at the zone-boundary point k = (0, 0, 1). Here k is in the reciprocal axes of the conventional cell."]}, "run_times": {"relaxation_and_ground_state": ["The learned potential PET-MAD, first guess at the structure, which DFT may not use (12 atoms): 12 s on 4 vCPUs (AMD EPYC).", "r²SCAN+U single point, 14 runs (12 atoms): from 13 s (75 k-points, light settings) to 86 s (75 k-points, spin-polarised) on 4 vCPUs, summing to 8.0 min.", "r²SCAN+U single point, 13 runs (spin-polarised): from 17 s (24 atoms, 64 k-points, light settings) to 2.6 min (48 atoms, 64 k-points) on 16 vCPUs, summing to 9.6 min.", "r²SCAN+U search for the lowest filling of the orbitals, 3 runs (12 atoms, 16 k-points, spin-polarised, light settings): 14 s to 2.5 min each on 4 vCPUs (Intel Xeon), summing to 4.8 min.", "r²SCAN+U relaxation, 2 runs (12 atoms, spin-polarised): 48 s (5×5×5 k-mesh, 7 steps) and 2.0 min (128 k-points, 6 steps) on 16 vCPUs.", "r²SCAN+U single point with band energies, 2 runs (12 atoms, 256 k-points, spin-polarised): 21 s (bands at 127 k-points) and 29 s (bands at 6 k-points) on 16 vCPUs.", "Together these used 4.4 vCPU-hours."]}}